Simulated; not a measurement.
{"formula": "AgClF2", "space_group": "P-1", "property": "relaxed structure and formation energy", "method": {"name": "r²SCAN+rVV10", "program": "dft", "known_error": "On crystals of molecules or chains in our tests, it missed measured formation enthalpies by 0.07 eV per atom and volumes by 3% on average; but in 131 F-rich crystals, r²SCAN+rVV10, mostly without a U, made every volume smaller than the measured one, by 6% on average. Its competing phases and elements may have used any of our builds. Put on one zero, their energies agreed within 0.13 meV per atom in nine of ten, but about one magnetic run in fifty ended in another state."}, "notes": ["The hull is built from a list of measured and predicted phases of these elements, in the same method. Most of those were relaxed by a learned potential and then loosely by DFT, which in a few left the potential's cell as it was.", "In our tests the cohesive energies of 22 transition metals missed by 0.4 eV per atom on average, and a compound carries its elements' errors in proportion.", "A label such as F1 counts that element's sites, in the structure's order.", "The formation energy is relative to fcc Ag, Cl₂ molecules and F₂ molecules.", "Our list of phases has no other structure of this formula, so none was compared.", "Without a U, the gap in r²SCAN+rVV10 of a compound with moments on an open d shell can be several times too narrow.", "r²SCAN+rVV10 can choose the wrong magnetic order, or give one to a crystal that really has none."], "structure": {"cell": {"a": 3.76, "b": 6.024, "c": 7.694, "alpha": 107.32, "beta": 101.09, "gamma": 98.03}, "sites": [["Ag", "2i", 0.2453, 0.2458, 0.4901], ["Cl", "2i", 0.3969, 0.906, 0.0727], ["F", "2i", 0.1469, 0.8684, 0.3764], ["F", "2i", 0.3501, 0.6136, 0.6277]], "relaxed_in": "r²SCAN+rVV10", "before_relaxation": {"source": "a calculated one from the Alexandria database", "space_group": "P-1", "cell": {"a": 4.003, "b": 6.225, "c": 7.874, "alpha": 101.3, "beta": 99.23, "gamma": 99.72}, "sites": [["Ag", "2i", 0.2477, 0.2506, 0.4966], ["Cl", "2i", 0.3905, 0.9343, 0.0886], ["F", "2i", 0.1476, 0.8969, 0.3822], ["F", "2i", 0.3501, 0.598, 0.6193]]}}, "values": {"formation_energy_eV_per_atom": -0.955, "energy_above_hull_meV_per_atom": 104, "cohesive_energy_eV_per_atom": 2.52, "band_gap_eV": 0.79, "gap_is_direct": false, "least_direct_gap_eV": 0.86, "density_g_per_cm3": 3.77, "volume_Å3_per_atom": 19.95, "magnetic_order": "antiferromagnetic", "kind_of_order_is_decided_in_this_method": true, "net_moment_μB_per_formula_unit": 0.0, "dimensions_of_bonding": 1, "is_polar": false, "nearest_neighbours_Å": {"Cl–Cl": 1.99, "Ag–F": 2.09}, "neighbours": {"Ag": "6 F (4 at 2.09 to 2.13 and 2 at 2.59 to 2.60 Å)", "Cl": "1 Cl at 1.99 Å", "F1": "3 Ag (1 at 2.10, 1 at 2.13 and 1 at 2.59 Å, the nearest two 104° apart)", "F2": "3 Ag (1 at 2.09, 1 at 2.12 and 1 at 2.60 Å, the nearest two 104° apart)"}, "shortest_distances_of_other_pairs_Å": {"Ag–Ag": 3.32}, "lowest_mixture_of_other_formulas": [{"formula": "AgF2", "space_group": "Pbca", "share_of_atoms": 0.75, "formation_energy_eV_per_atom": -1.343, "structure_is_from": "the Materials Project"}, {"formula": "Cl2", "space_group": "Cmce", "share_of_atoms": 0.25, "formation_energy_eV_per_atom": -0.207, "structure_is_from": "the Materials Project"}], "energy_above_that_mixture_meV_per_atom": 104}, "notes_on_the_results": {"notes": ["DFT reaches this structure both by itself and after a learned potential has taken the relaxation's first steps. No distortion of lower symmetry was looked for, except any that an order of spins or orbitals brings, so the crystal may be unstable against one.", "Through its 6 F, Ag shares edges with 6 Ag. That count leaves out Cl.", "The strongest bonds, judged by their lengths, form chains and separate Cl₂ groups, and the shortest contact between those is Ag–F at 2.59 Å. That joins two of one kind of part, and not parts of different kinds.", "The band gap is indirect, from a point near k = (0.12, −0.49, 0.43) to the zone-boundary point k = (0.5, 0, −0.5). The least direct gap lies at a point near k = (0.22, 0.36, −0.64). Here k is in the reciprocal axes of the conventional cell."]}, "run_times": {"relaxation_and_ground_state": ["The learned potential PET-MAD, first guess at the structure, which DFT may not use (8 atoms): 11 s on 4 vCPUs (AMD EPYC).", "r²SCAN+rVV10 single point, 2 runs (8 atoms): 9 s (84 k-points, light settings) and 23 s (56 k-points, spin-polarised) on 4 vCPUs (Intel Xeon).", "r²SCAN+rVV10 single point, 42 runs (spin-polarised): from 3 s (8 atoms, 96 k-points, light settings) to 22 s (8 atoms, 140 k-points, light settings) on 16 vCPUs, summing to 5.9 min.", "r²SCAN+rVV10 relaxation, 7 runs (8 atoms, spin-polarised): from 6 s (72 k-points, 7 steps) to 47 s (112 k-points, 12 steps) on 16 vCPUs, summing to 2.4 min.", "r²SCAN+rVV10 single point with band energies, 3 runs (8 atoms, 270 k-points, spin-polarised): from 9 s (bands at 15 k-points) to 52 s (bands at 428 k-points) on 16 vCPUs, summing to 72 s.", "Together these used 2.6 vCPU-hours."]}}